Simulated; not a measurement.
{"formula": "AgHg2InSe4", "space_group": "Cm", "property": "lattice thermal conductivity", "of": {"temperature_K": 600}, "method": {"name": "the phonons' Boltzmann equation with three-phonon, four-phonon and isotope scattering but none by electrons, and wave-like tunnelling between branches, on forces from r²SCAN+rVV10", "program": "The DFT code, phono3py 4.13 and FourPhonon 1.3, with our own scripts for the force constants", "known_error": "In our tests near 300 K, some in PBEsol, crystals that were too anharmonic for this method or had imaginary modes came out at 0.3 to 4 times the measured value."}, "notes": ["The crystal is taken as perfectly ordered, and any mixing of its elements on one kind of site, as in a solid solution, would usually lower the conductivity, and greatly if their masses differ widely.", "An element's sites are numbered in the order in which the structure lists them.", "The supercells' electrons are smeared by 0.2 eV, which weakens any anomaly that comes from the Fermi surface.", "Wavevectors q are in the reciprocal axes of the conventional cell.", "The values leave out spin–orbit coupling.", "The remaining notes are on the crystal's structure and ground state.", "r²SCAN+rVV10 puts Cu's and Ag's filled d levels too high, so such a compound's gap is typically 0.6 to 1.1 eV too narrow, and can close."], "caution": "Some of these results are doubtful; see the notes after them.", "structure": {"cell": {"a": 15.786, "b": 4.29, "c": 7.438, "beta": 116.58}, "sites": [["Ag", "2a", 0, 0, 0], ["Hg", "2a", 0.2285, 0, 0.8406], ["Hg", "2a", 0.7594, 0, 0.4211], ["In", "2a", 0.4927, 0, 0.4447], ["Se", "2a", 0.0417, 0, 0.6841], ["Se", "2a", 0.3079, 0, 0.2674], ["Se", "2a", 0.57, 0, 0.2079], ["Se", "2a", 0.8151, 0, 0.8065]], "relaxed_in": "r²SCAN+rVV10", "starting_structure": "a calculated one, made by putting other elements into a structure from the Materials Project or the Crystallography Open Database and relaxing it with the learned potential PET-OMat"}, "values": {"conductivity_W_per_m_K": null}, "ground_state": {"method": "r²SCAN+rVV10", "program": "dft", "energy_above_hull_meV_per_atom": 29, "magnetic_order": "none"}, "notes_on_the_results": {"notes": ["The conductivity isn't settled, since in displacements as large as thermal motion's at 600 K the cubic forces are 37.3% of the harmonic ones, and we trust force constants of the lattice at rest only up to 30%. The fitted force constants give no imaginary phonon.", "Its phonons' widths are on average 33.9% of their frequencies, counting none as over 100%, where we trust this perturbation theory only up to 8%. Without four-phonon scattering, whose calculated rates are unsure once they are so high, the mean width would be 10.4%. The solution itself came to 0.26 W/(m K), as a mean over directions. That and the figures below may be far off, and count as no values. In our tests, crystals that were too anharmonic mostly came out at 0.4 to 0.9 times their measured conductivities, but CuI at 4 times. The force constants were fitted to the forces in 178 randomly displaced supercells, without the long-range forces of Born charges, which need a gap.", "By direction, the solution came to 0.25 W/(m K) along a, 0.30 along b and 0.24 along c.", "In r²SCAN+rVV10 the crystal has no gap, or one of under 0.1 eV. Heat that electrons carry, which is most of a good metal's, is left out, and so is their scattering of phonons. In our test, InAs, InSb and black phosphorus, whose calculated gaps are under 0.1 eV, came within 13% of their measured conductivities. Cu, TiC and θ-TaN came within 15% of the lattice's part in published calculations that have that scattering, but W was 4 times as high. Al was about 2 to 3.5 times as high as published even without it. TiN, HfN, TaC and NbC, which were checked for their high values, were 4 to 9 times as high as published lattice parts.", "The heat capacity is 1.46 MJ/(m³ K). In displacements as large as classical thermal motion's, the cubic forces are 37% of the harmonic ones. The strongest bonds set that figure, which says little of a loosely held atom. Over all the modes, most of which carry little heat, the phonons' widths are on average 33.9% of their frequencies, and would be 10.4% without four-phonon scattering. Four-phonon collisions make 53% of the scattering of those that carry the heat.", "Half of the heat is carried by phonons below 40 cm⁻¹, and nine tenths below 93, in a spectrum that reaches 228 and whose widest gap runs from 109 to 127. Half is carried by free paths of over 0.84 nm, in modes that hold 1.9% of the heat capacity. Half is carried by phonons that are faster than 1.1 km/s, and half by those that live longer than 0.59 ps. These medians follow whichever modes still carry the heat, so more scattering can raise them.", "By frequency, in steps of 20 cm⁻¹ from zero, the shares of the heat are 35, 14, 21, 15, 6, 1, 1 and 1%, with 5% above 160. By branch, counted from the lowest at each wavevector, the first 6 carry 19, 15, 4, 3, 2 and 4%, and the other 18 together 53%.", "These are the 8 modes with the largest shares of the heat on this mesh of 1,350 wavevectors, each with its number of equivalent wavevectors, its frequency, speed and lifetime, and their joint share: branch 2 at q = (1/5, 0, 0), ×2, 6 cm⁻¹, 1.2 km/s, 28 ps, 2.7%; branch 2 at q = (0, 0, 1/9), ×2, 7 cm⁻¹, 1.5 km/s, 14 ps, 2.5%; branch 2 at q = (1/5, 0, −1/9), ×2, 8 cm⁻¹, 1.7 km/s, 11 ps, 2.4%; branch 1 at q = (1/5, 0, −1/9), ×2, 7 cm⁻¹, 1.2 km/s, 22 ps, 2.3%; branch 1 at q = (0, 0, 1/9), ×2, 7 cm⁻¹, 1.1 km/s, 23 ps, 2.2%; branch 1 at q = (0, 1/15, 0), ×2, 6 cm⁻¹, 1.1 km/s, 18 ps, 1.9%; branch 1 at q = (1/5, 0, 0), ×2, 6 cm⁻¹, 1.1 km/s, 17 ps, 1.5%; branch 1 at q = (1/5, 1/15, 0), ×4, 8 cm⁻¹, 1.1 km/s, 8.7 ps, 1.4%. The modes nearest Γ also stand for the longer waves that the mesh misses, so their shares, and those of the lowest frequencies, depend on the mesh. The four-phonon rates are sampled at random, so the lifetime and share of a mode that is scattered mostly that way can be far off.", "It would be 58% higher without four-phonon scattering, the same with one isotope of each element, and the same by relaxation times, which treat every collision as resisting the flow. Tunnelling between modes gives 75% of it, or 0.20 W/(m K), which is left out of the shares of the heat above. Our own correction for the longest sound waves, which phono3py's mesh samples poorly, gives 2% of the conductivity. In grains of 100 nm, whose walls scatter every phonon, it is 0.26 W/(m K), or 100% as much. That includes 0.20 W/(m K) of tunnelling, which was calculated again with the walls' scattering added to the modes' widths. Of the heat in those grains, tunnelling aside, half is carried below 42 cm⁻¹ and nine tenths below 95, and the lowest three branches carry 35%. With tunnelling, the conductivity within such a grain is 0.25 W/(m K) along a, 0.30 along b and 0.23 along c. Tunnelling isn't calculated again for the mean values without four-phonon scattering and with one isotope of each element, but is held at 0.20 W/(m K).", "By the fitted force constants, the lowest optical mode at Γ is 16 cm⁻¹, moving the atoms mostly along b, with 42% of its kinetic energy on Ag, 30% on Se (23% on Se3) and 27% on Hg (14% on Hg1 and 12% on Hg2); and the lowest mode of the waves that double the cell, at q = (1/2, 1/2, 1/2), is 10 cm⁻¹, with 89% of its kinetic energy on Hg (61% on Hg1 and 28% on Hg2). Under 40 cm⁻¹ the fit can be off by tens of cm⁻¹, and can hide a weak instability. A mode can be low because its atoms are heavy, so these shares needn't show which atom is held most loosely.", "At 600 K its phonons are strongly damped. Heat then also shifts their frequencies, which is left out, and can change the value by a third or more.", "Its harmonic spectrum, by frozen waves, leaves it unsettled whether any mode is imaginary."]}, "run_times": {"this_property": ["Drawing of randomly displaced supercells: 1 s on 4 vCPUs (Intel Xeon).", "r²SCAN+rVV10 single point, 153 runs: from 27 s (24 atoms, 3×3×3 k-mesh) to 6.5 min (40 atoms, 18 k-points) on 4 vCPUs, summing to 3.9 h.", "r²SCAN+rVV10 single point, 12 runs: from 3 s (32 atoms, 3×3×3 k-mesh) to 5 s (40 atoms, 50 k-points) on one H100 GPU, summing to 45 s.", "r²SCAN+rVV10 single point, 17 runs: from 8 s (24 atoms, 3×3×3 k-mesh) to 89 s (40 atoms, 50 k-points) on 16 vCPUs, summing to 7.7 min.", "phono3py and FourPhonon, phonon Boltzmann transport with three-phonon scattering and randomly sampled four-phonon processes, after a fit of force constants to given forces (8 atoms, 1,350 three-phonon q-points): 5.7 min on 16 vCPUs (AMD EPYC).", "Together these used 19 vCPU-hours and 45 s of an H100."]}}